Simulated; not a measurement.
{"formula": "Y2S3", "space_group": "Pnma", "property": "surface energy and band edges", "of": {"face": "(0 0 1)", "termination": "Y, with S at 0.54 Å beneath it as cut"}, "method": {"name": "r²SCAN on a slab, with HSE06 for the band edges that are marked so", "program": "dft", "known_error": "In our tests on ten faces, ionisation energies were on average 0.4 eV off in HSE06 and 0.8 in r²SCAN, and up to 1.1 and 1.7 too low (MgO), and seven faces' affinities 0.3 and 0.4 eV off on average, and up to 0.9 and 1.2; the surface energy is untested."}, "notes": ["The cut parts a slightly buckled plane of atoms, and a face that ends in the whole plane can have very different values.", "The cut breaks 29.1 Y–S (2.80 to 3.37 Å) bonds per nm², for the two new faces together.", "The slab is bare and stoichiometric. A learned potential (PET-OMat) chose its cut and starting positions, from which r²SCAN relaxed it, with its middle held. A reconstruction may have been missed.", "The remaining notes are on the crystal's structure and ground state.", "A real form can lie above another if it is made at high pressure or temperature. DFT can also misrank two forms, as r²SCAN puts rutile above anatase, and hcp Co above bcc."], "caution": "Some of these results are doubtful; see the notes after them.", "values": {"surface_energy_J_per_m2": 0.97, "ionisation_energy_eV": 4.65, "electron_affinity_eV": 3.66, "ionisation_energy_hse06_eV": 4.97, "electron_affinity_hse06_eV": 3.52, "gap_at_face_eV": 0.99, "tensile_surface_stress_averaged_over_directions_N_per_m": -1.2, "outer_atoms_move_out_from_slab_middle_A": {"Y": -0.67}}, "structure": {"cell": {"a": 10.638, "b": 3.872, "c": 10.512}, "sites": [["Y", "4c", 0.0099, 0.25, 0.1869], ["Y", "4c", 0.1916, 0.25, 0.5046], ["S", "4c", 0.1188, 0.25, 0.9445], ["S", "4c", 0.273, 0.25, 0.1949], ["S", "4c", 0.4535, 0.25, 0.8729]], "relaxed_in": "r²SCAN", "starting_structure": "a calculated one from the Materials Project", "slab": {"atoms": 40, "thickness_A": 21.0, "surface_cell": {"a": 3.87, "b": 10.64, "gamma": 90.0}}}, "ground_state": {"method": "r²SCAN", "program": "dft", "energy_above_hull_meV_per_atom": 17, "magnetic_order": "none"}, "notes_on_the_results": {"notes": ["Relaxing forms new Y–S bonds of 2.65 Å in place of severed ones.", "It moves S atoms by up to 1.8 Å, so the values are of a face that has rearranged, and may no longer end as it was cut.", "The remaining notes are on the crystal's structure and ground state.", "The crystal lies 17 meV per atom above another structure of this formula, one built by analogy with a form of Tm₂S₃, in space group Ia-3.", "Another structure of this formula, a measured one (COD 4030479) in space group P2_1/m, lies 7 meV per atom below the crystal.", "At its size, the gap in r²SCAN is typically 20 to 40% too narrow, by our tests, and can be under half the real one."]}, "run_times": {"this_property": ["The learned potential PET-OMat, first guess at the structure, which DFT may not use (20 atoms): 9 s on 4 vCPUs (AMD EPYC).", "The learned potential PET-OMat, screening and relaxations of candidate slabs, 3 runs (at most 128 atoms): from 54 s (1 face) to 4.1 min (13 faces) on 16 vCPUs (AMD EPYC), summing to 6.2 min.", "r²SCAN relaxation in a fixed cell, 8 runs (cell with vacuum): from 14 s (20 atoms, 18 k-points, 4 steps) to 54 s (60 atoms, 12 k-points, 6 steps) on 16 vCPUs (AMD EPYC), summing to 4.0 min.", "r²SCAN single point, 6 runs (20 atoms): from 16 s (10 k-points, cell with vacuum) to 34 s (24 k-points, cell with vacuum) on 4 vCPUs (AMD EPYC), summing to 2.4 min.", "r²SCAN single point, 8 runs (cell with vacuum): from 10 s (20 atoms, 24 k-points) to 37 s (60 atoms, 16 k-points) on 16 vCPUs (AMD EPYC), summing to 2.9 min.", "r²SCAN single point with band energies, 4 runs (bands at 21 k-points, cell with vacuum): from 28 s (40 atoms, 24 k-points) to 1.9 min (60 atoms, 16 k-points) on 16 vCPUs (AMD EPYC), summing to 4.0 min.", "r²SCAN single point with band energies, 2 runs (20 atoms, bands at 1 k-point): 14 s (32 k-points) and 17 s (48 k-points) on 4 vCPUs (AMD EPYC).", "HSE06 single point (20 atoms, 32 k-points): 22 s on 32 vCPUs (AMD EPYC).", "HSE06 single point, 3 runs (10 k-points, cell with vacuum): from 38 s (20 atoms) to 2.6 min (40 atoms) on 16 vCPUs (AMD EPYC), summing to 3.9 min.", "Together these used 6.0 vCPU-hours.", "These runs were for 4 cuts of its faces together."]}}